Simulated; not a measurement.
{"guest": "O", "face": "C54-TiSi₂(111)", "about": "O on the face and between the atoms under it. That bears on whether it gathers at the face of a growing film of TiSi2, or is buried in it. The face was cut from the crystal with a = 4.81, b = 8.27, c = 8.54 Å, with Si outermost.", "coverage": "3 O atoms in the cell, or 4.4 on each nm². One goes under the face while the others stay on their sites.", "method": "Plane-wave PAW DFT in VASP 6.6.1, with its usual datasets at 450 eV. rev-vdW-DF2 made the structures, from the proposals of the learned potential PET-MAD. RPBE, BEEF-vdW and r²SCAN+rVV10 are single points on those, with all lengths scaled to each one's own lattice. The face is an ideal one, in a small cell with no other defect, and energies are electronic unless they say otherwise. The slab is Ti18Si36, 10.6 Å thick with its lowest 15 atoms held, in a cell of 0.68 nm² by 24.4 Å. Its k-mesh is 3×2 shifted for structures and 5×4 shifted for energies, which are extrapolated from a Gaussian smearing of 0.2 eV, and have a dipole correction. The slab's runs have no spin, and each state was tested for a magnet from one start in rev-vdW-DF2. As the clean slab relaxed, an atom moved by 1.07 Å from the ideal cut. Against rev-vdW-DF2's, lengths are +0.7% in RPBE, -0.1% in BEEF-vdW, -0.4% in r²SCAN+rVV10. A depth is measured from the surface that a ball of radius 4 Å traces as it rolls over the film's nuclei. An atom is on the face where that is negative, shallow down to 2.15 Å, and deep from there to 4.3 Å.", "search": "PET-MAD relaxed 64 layers on the lone atom's sites, and DFT 3 of them. The layer is the lowest whose atoms all stay apart and on the face. It was then lowered by 2 moves of a single atom each to a better site on the face. The atom that goes under is PET-MAD's most weakly bound, among those whose removal moves no other by over 0.9 Å, if there are any. PET-MAD relaxed 480 starts of that atom, on the face and under it, and found 130 minima that leave the other atoms on their sites. DFT relaxed the lowest few of each zone. A zone's state is the lowest that ended there. Any structure in which whole planes of the film had slid was set aside, even if lower, since these values are for the unfaulted film. PET-MAD then tried 96 bands between near minima, and 48 pushes of the atom. A top is the highest saddle that DFT converged on the lowest route that was found between two states, and was followed down on both sides. A route may begin at any site on the face whose depth is less than −0.8 Å, since moves along the face are taken to be easier. A lower state or route may exist, and a hop this near the face needn't have the bulk's barrier. Last, as a test, each buried state with a film atom over 0.6 Å off its clean site was shaken at random, by about 0.08 Å an atom, and relaxed again. One such shake can miss an unstable state.", "known_errors": ["Our check against measurements, mostly quoted ones, had only lone atoms in pure metals, with no halogen and only two on a lattice site. It added the interstitials' zero-point energies. For the deepest H's energy against the enthalpy of solution in the bulk, in 14 cases (H), rev-vdW-DF2 was off by a mean 0.11 eV (24% of their mean size), and by 21% in the changes between them, which met our mark. The first figure is 42% in RPBE, 52% in BEEF-vdW and 23% in r²SCAN+rVV10. For the face's state against the deepest, beside the enthalpy of segregation, in 15 cases (C, S, Si and H), rev-vdW-DF2 was off by a mean 0.29 eV (23% of their mean size), and by 56% in the changes between them, which missed our mark. The first figure is 25% in RPBE, 25% in BEEF-vdW and 30% in r²SCAN+rVV10. Those on a lattice site were off by 0.70 eV (50%) and 0.75 eV (79%), against measurements that we had marked beforehand as weak.", "For the barriers against measured ones, most of which are of diffusion in the bulk and were set beside the inner hop's, in 15 cases (C, H, N and O), rev-vdW-DF2 was off by a mean 0.24 eV (18% of their mean size), and by 34% in the changes between them, which missed our mark. The first figure is 17% in RPBE, 19% in BEEF-vdW and 19% in r²SCAN+rVV10.", "In random samples, the differences between a case's states and tops moved by a mean 0.01 eV (1% of their mean size) and at most 0.10 eV, in 174 cases, with two more k-points each way in rev-vdW-DF2. Lone atoms' formation energies then moved by a mean 0.01 eV (1% of their mean size) and at most 0.14 eV, in 171 cases. The Bader charges' grid wasn't tested.", "Our DFT code, a second code with its own datasets, differed on the energies between states and tops by a mean 0.02 eV (1% of their mean size) and at most 0.14 eV, in 122 cases, and in r²SCAN+rVV10 by a mean 0.02 eV (1% of their mean size) and at most 0.15 eV, in 122 cases. It didn't repeat the formation energies.", "On lattice sites, a larger slab moved those differences in rev-vdW-DF2 by a mean 0.11 eV (13% of their mean size) and at most 0.53 eV, in 18 cases, and the formation energies by a mean 0.09 eV (5% of their mean size) and at most 0.59 eV, in 20 cases.", "Between the atoms, a larger slab moved those differences in rev-vdW-DF2 by a mean 0.08 eV (4% of their mean size) and at most 0.37 eV, in 9 cases, and the formation energies by a mean 0.05 eV (4% of their mean size) and at most 0.20 eV, in 9 cases.", "With three times the starts, on the same potential, 1 of 119 states and 1 of 15 tops were new or over 0.05 eV lower."], "states": {"on the face": {"mean_formation_energy_eV": {"from": "H2O less H2, in the gas", "rev-vdW-DF2": -1.32, "RPBE": -0.87, "BEEF-vdW": -1.16, "r²SCAN+rVV10": -1.32, "range": "0.45 eV, 39% of their mean size", "signs": "agree"}, "in_rev-vdW-DF2": {"depth_Å": -0.66, "height_over_the_clean_face's_outermost_atoms_Å": -0.39, "nearest_neighbours_Å": {"Si": [1.7], "Ti": [1.99]}, "nearest_other_guest_Å": 2.5, "bader_charge_e": -1.43, "largest_move_of_a_film_atom_Å": 1.15, "strain_energy_of_the_film_without_its_guests_on_the_structures_mesh_eV": 1.8, "wavenumbers_cm-1": "207 350 633", "it_and_its_neighbours_Å": "O 0.00 0.00 -0.39; Si 0.97 -1.39 -0.30; Ti -0.90 1.09 -1.79; O 1.35 -4.35 0.87; O -0.21 -2.25 0.67"}}, "shallow": {"energy_over_that_on_the_face_eV": {"rev-vdW-DF2": 1.3, "RPBE": 1.34, "BEEF-vdW": 1.37, "r²SCAN+rVV10": 1.39, "range": "0.09 eV, 7% of their mean size", "signs": "agree"}, "in_rev-vdW-DF2": {"depth_Å": 0.09, "height_over_the_clean_face's_outermost_atoms_Å": -0.93, "nearest_neighbours_Å": {"Si": [1.75, 1.8], "Ti": [1.95]}, "nearest_other_guest_Å": 2.44, "bader_charge_e": -1.59, "largest_move_of_a_film_atom_Å": 1.05, "strain_energy_of_the_film_without_its_guests_on_the_structures_mesh_eV": 1.97, "wavenumbers_cm-1": "327 425 612", "it_and_its_neighbours_Å": "O 0.00 0.00 -0.93; Si -0.80 1.34 -0.14; Si -0.83 -0.83 -2.30; Ti 1.67 0.27 -1.91; O -0.04 -2.04 0.88; O -1.83 0.07 0.68"}}, "deep": {"energy_over_that_on_the_face_eV": {"rev-vdW-DF2": 2.14, "RPBE": 2.21, "BEEF-vdW": 2.29, "r²SCAN+rVV10": 2.28, "range": "0.15 eV, 7% of their mean size", "signs": "agree"}, "in_rev-vdW-DF2": {"depth_Å": 2.68, "height_over_the_clean_face's_outermost_atoms_Å": -3.36, "nearest_neighbours_Å": {"Si": [1.78, 1.84], "Ti": [2.02, 2.19]}, "nearest_other_guest_Å": 5.0, "bader_charge_e": -1.6, "largest_move_of_a_film_atom_Å": 1.01, "strain_energy_of_the_film_without_its_guests_on_the_structures_mesh_eV": 2.17, "wavenumbers_cm-1": "330 398 569", "it_and_its_neighbours_Å": "O 0.00 0.00 -3.36; Si 0.66 1.11 -4.58; Si -0.12 -1.84 -3.36; Ti -0.32 0.24 -1.38; Ti -1.76 0.19 -4.65; O 2.32 1.05 0.94; O 0.65 3.16 0.66"}}}, "barriers": {"rates": "By transition-state theory for one atom, at kT/h over the highest in free energy of the top and the two states, with no tunnelling or count of equivalent paths. Only that atom vibrates, harmonically and as in rev-vdW-DF2, with modes under 50 cm⁻¹ raised to that. At a top it has the two modes across its own motion.", "°C": [200, 300, 400], "from the face to the shallow state": {"route": "PET-MAD's route has 1 saddle. DFT tried the tops of 2 routes.", "inward": {"barrier_eV": {"rev-vdW-DF2": 1.44, "RPBE": 1.47, "BEEF-vdW": 1.5, "r²SCAN+rVV10": 1.58, "range": "0.14 eV, 9% of their mean size"}, "rev-vdW-DF2_zero_point_change_to_the_top_eV": -0.01, "rev-vdW-DF2_prefactor_at_300_°C_per_s": "5.3e+12", "log10_rate_constant_per_s": {"rev-vdW-DF2": [-2.5, 0.2, 2.1], "RPBE": [-2.8, -0.1, 1.8], "BEEF-vdW": [-3.1, -0.3, 1.6], "r²SCAN+rVV10": [-3.9, -1.0, 1.0], "range": [1.4, 1.2, 1.1]}}, "outward": {"barrier_eV": {"rev-vdW-DF2": 0.14, "RPBE": 0.13, "BEEF-vdW": 0.13, "r²SCAN+rVV10": 0.19, "range": "0.06 eV, 41% of their mean size"}, "rev-vdW-DF2_zero_point_change_to_the_top_eV": -0.02, "rev-vdW-DF2_prefactor_at_300_°C_per_s": "8.1e+12", "log10_rate_constant_per_s": {"rev-vdW-DF2": [11.6, 11.9, 12.0], "RPBE": [11.8, 12.0, 12.2], "BEEF-vdW": [11.8, 12.0, 12.2], "r²SCAN+rVV10": [11.1, 11.4, 11.7], "range": [0.7, 0.6, 0.5]}}, "top_in_rev-vdW-DF2": {"depth_Å": -0.09, "height_over_the_clean_face's_outermost_atoms_Å": -0.77, "nearest_neighbours_Å": {"Si": [1.71, 2.07], "Ti": [1.91]}, "nearest_other_guest_Å": 2.51, "bader_charge_e": -1.47, "largest_move_of_a_film_atom_Å": 1.0, "strain_energy_of_the_film_without_its_guests_on_the_structures_mesh_eV": 2.07, "wavenumbers_cm-1": "298 664", "it_and_its_neighbours_Å": "O 0.00 0.00 -0.77; Si -1.12 1.05 -0.02; Ti 1.52 -0.13 -1.91; Si -0.92 -1.12 -2.25; O -0.11 -2.34 0.83; O -1.99 -0.31 0.72"}, "minima_on_its_two_sides_in_rev-vdW-DF2": {"outer": {"is": "on the face", "depth_Å": -0.9, "eV_against_the_top_on_the_structures_mesh": -1.27}, "inner": {"is": "shallow", "depth_Å": 0.1, "eV_against_the_top_on_the_structures_mesh": -0.14}}}, "from the shallow state to the deep state": {"route": "PET-MAD's route has 12 saddles, of which DFT tried the highest 4. DFT tried the tops of 3 routes.", "inward": {"no_single_barrier_or_rate": "In rev-vdW-DF2 on the structures' mesh, the route passes a minimum 0.19 eV under this state, at a depth of 1.3 Å, from which it has to climb 1.51 eV. That minimum would hold the atom, and the top's height wouldn't give the time that this way takes.", "top_over_this_state_eV": {"rev-vdW-DF2": 1.33, "RPBE": 1.32, "BEEF-vdW": 1.39, "r²SCAN+rVV10": 1.43, "range": "0.11 eV, 8% of their mean size"}}, "outward": {"no_single_barrier_or_rate": "On PET-MAD the route passes a minimum 1.9 eV under this state, at a depth of -0.2 Å, from which it has to climb 1.5 eV. If it is that deep, it would hold the atom, and the top's height wouldn't give the time that this way takes.", "top_over_this_state_eV": {"rev-vdW-DF2": 0.49, "RPBE": 0.45, "BEEF-vdW": 0.47, "r²SCAN+rVV10": 0.54, "range": "0.09 eV, 18% of their mean size"}}, "top_in_rev-vdW-DF2": {"depth_Å": 2.44, "height_over_the_clean_face's_outermost_atoms_Å": -3.21, "nearest_neighbours_Å": {"Si": [1.7], "Ti": [1.98, 2.08]}, "nearest_other_guest_Å": 5.22, "bader_charge_e": -1.48, "largest_move_of_a_film_atom_Å": 1.09, "strain_energy_of_the_film_without_its_guests_on_the_structures_mesh_eV": 2.55, "wavenumbers_cm-1": "466 580", "it_and_its_neighbours_Å": "O 0.00 0.00 -3.21; Si 0.36 -1.66 -3.36; Ti 0.13 0.72 -1.37; Ti -1.34 0.65 -4.67; O 2.78 1.52 0.94; O 1.09 3.60 0.65"}, "minima_on_its_two_sides_in_rev-vdW-DF2": {"outer": {"is": "deep", "depth_Å": 2.22, "eV_against_the_top_on_the_structures_mesh": -0.35}, "inner": {"is": "deep", "depth_Å": 2.67, "eV_against_the_top_on_the_structures_mesh": -0.49}}}}, "doubts": ["Some of these results are doubtful; see the notes after them."], "notes_on_the_results": {"doubts": ["The shallow state isn't the lowest that was found. A structure with one of the film's atoms moved by over 1.5 Å lies 0.19 eV lower, in rev-vdW-DF2 on the structures' mesh, and such structures weren't sought for themselves."]}, "run_times": ["rev-vdW-DF2 single points on a crystal at several volumes in VASP (6 atoms): 784 s on 16 vCPUs (AMD EPYC).", "RPBE single points on a crystal at several volumes in VASP (6 atoms): 281 s on 16 vCPUs (AMD EPYC).", "BEEF-vdW single points on a crystal at several volumes in VASP (6 atoms): 917 s on 16 vCPUs (AMD EPYC).", "r²SCAN+rVV10 single points on a crystal at several volumes in VASP (6 atoms): 1,004 s on 16 vCPUs (AMD EPYC).", "a search with the learned potential PET-MAD, 13 runs (54 to 57 atoms): 18 to 3,816 s each on 16 vCPUs (AMD EPYC, Intel Xeon).", "rev-vdW-DF2 relaxation of a slab in VASP, with the learned potential PET-MAD choosing the steps, 29 runs (54 to 57 atoms): 348 to 1,891 s each on 16 vCPUs (AMD EPYC, Intel Xeon).", "rev-vdW-DF2 single point on a slab in VASP, with Bader's charges by critic2, 9 runs (54 to 57 atoms): 563 to 837 s each on 16 vCPUs (AMD EPYC, Intel Xeon).", "RPBE, BEEF-vdW and r²SCAN+rVV10 single points on a slab in VASP, 6 runs (54 to 57 atoms): 1,650 to 4,182 s each on 16 vCPUs (AMD EPYC).", "rev-vdW-DF2 test for spin in VASP (54 atoms): 1,102 s on 16 vCPUs (AMD EPYC).", "rev-vdW-DF2 test for spin, force constants of a guest, and single point without it in VASP, 6 runs (57 atoms): 1,032 to 1,659 s each on 16 vCPUs (AMD EPYC).", "rev-vdW-DF2 search for a saddle in VASP, with the learned potential PET-MAD choosing the steps, 11 runs (57 atoms): 842 to 1,650 s each on 16 vCPUs (AMD EPYC, Intel Xeon).", "rev-vdW-DF2 relaxations from a saddle's two sides in VASP, with the learned potential PET-MAD choosing the steps, 3 runs (57 atoms): 844 to 1,864 s each on 16 vCPUs (AMD EPYC, Intel Xeon).", "rev-vdW-DF2 band between two minima in VASP, with the learned potential PET-MAD choosing the steps, 2 runs (57 atoms): 3,613 to 4,313 s each on 32 vCPUs (AMD EPYC).", "rev-vdW-DF2 relaxation of a molecule, and its single points in four functionals, in VASP, 2 runs (2 to 3 atoms): 132 to 209 s each on 16 vCPUs (AMD EPYC)."]}